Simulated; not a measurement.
{"formula": "Cd4Te3S", "space_group": "Pmm2", "property": "surface energy and band edges", "of": {"face": "(0 0 1)", "terminations": ["half a plane of Cd, with TeS at 1.48 Å beneath it as cut", "half a plane of Cd, with 2 Te at 1.68 Å beneath it as cut"]}, "method": {"name": "r²SCAN+rVV10 on a slab, with HSE06 for the band edges that are marked so", "program": "dft", "known_error": "In our tests on ten faces, ionisation energies were on average 0.4 eV off in HSE06 and 0.8 in r²SCAN, and up to 1.1 and 1.7 too low (MgO), and seven faces' affinities 0.3 and 0.4 eV off on average, and up to 0.9 and 1.2; the surface energy is untested."}, "notes": ["The cut leaves half of one plane on each side, and a face that ends in a whole plane can have very different values.", "The cut breaks 7.4 Cd–Te (2.81 to 2.84 Å) and 2.5 Cd–S (2.56 Å) bonds per nm², for the two new faces together.", "The slab's two sides differ, so its energy and stress are their means, and any pair of numbers is in the order of the terminations.", "The slab is bare and stoichiometric. A learned potential (PET-OMat) chose its cut and starting positions, from which r²SCAN+rVV10 relaxed it, with its middle held. A reconstruction may have been missed.", "The remaining notes are on the crystal's structure and ground state.", "Without spin–orbit coupling, a narrow gap in r²SCAN+rVV10 of a compound of Sb, Te, Hg or Tl can be too wide as well as too narrow.", "With spin–orbit coupling a gap in r²SCAN+rVV10 is usually too narrow, so it needn't be nearer the real one than the gap without."], "caution": "Some of these results are doubtful; see the notes after them.", "structure": {"cell": {"a": 4.493, "b": 9.017, "c": 6.305}, "sites": [["Cd", "1a", 0, 0, 0], ["Cd", "1b", 0, 0.5, 0.0561], ["Cd", "2h", 0.5, 0.2697, 0.4989], ["Te", "1c", 0.5, 0, 0.2673], ["Te", "2g", 0, 0.2628, 0.7653], ["S", "1d", 0.5, 0.5, 0.2623]], "relaxed_in": "r²SCAN+rVV10", "starting_structure": "a calculated one, made by putting other elements into a structure from the Materials Project or the Crystallography Open Database and relaxing it with the learned potential PET-OMat", "slab": {"atoms": 48, "thickness_A": 18.9, "surface_cell": {"a": 8.99, "b": 9.02, "gamma": 90.0}}}, "values": {"mean_surface_energy_J_per_m2": 0.49, "ionisation_energy_eV": [5.32, 5.21], "electron_affinity_eV": [4.39, 4.28], "ionisation_energy_hse06_eV": [5.52, 5.41], "electron_affinity_hse06_eV": [4.17, 4.06], "mean_tensile_surface_stress_averaged_over_directions_N_per_m": 0.1, "outer_atoms_move_out_from_slab_middle_A": [{"Cd": -1.31}, {"Cd": -1.5}]}, "ground_state": {"method": "r²SCAN+rVV10", "program": "dft", "energy_above_hull_meV_per_atom": 21, "magnetic_order": "none"}, "notes_on_the_results": {"notes": ["Relaxing moves Cd atoms by up to 1.5 Å, so the values are of a face that has rearranged, and may no longer end as it was cut.", "The values leave out spin–orbit coupling, which takes the crystal's gap from 0.93 to 0.75 eV, and can move both band edges.", "The remaining notes are on the crystal's structure and ground state.", "Another structure of this formula, one from Alexandria in space group Pmn2_1, lies 7 meV per atom below the crystal."]}, "run_times": {"this_property": ["The learned potential PET-OMat, first guess at the structure, which DFT may not use (8 atoms): 8 s on 4 vCPUs (AMD EPYC).", "The learned potential PET-OMat, screening and relaxations of candidate slabs, 3 runs (at most 128 atoms): from 38 s (1 face) to 3.2 min (13 faces) on 16 vCPUs, summing to 5.0 min.", "r²SCAN+rVV10 single point, 10 runs (cell with vacuum): from 19 s (16 atoms, 35 k-points) to 74 s (48 atoms, 16 k-points) on 16 vCPUs, summing to 7.1 min.", "r²SCAN+rVV10 single point, 9 runs: from 14 s (8 atoms, 160 k-points) to 2.8 min (32 atoms, 16 k-points, cell with vacuum) on 4 vCPUs, summing to 9.1 min.", "r²SCAN+rVV10 relaxation in a fixed cell, 6 runs (cell with vacuum): from 23 s (16 atoms, 20 k-points, 4 steps) to 71 s (40 atoms, 12 k-points, 5 steps) on 16 vCPUs (AMD EPYC), summing to 4.3 min.", "r²SCAN+rVV10 relaxation in a fixed cell, 2 runs (cell with vacuum, 5 steps): 5 s (24 atoms, 12 k-points) and 5 s (32 atoms, 9 k-points) on one H100 GPU.", "r²SCAN+rVV10 single point with band energies, 4 runs (cell with vacuum): from 61 s (24 atoms, 35 k-points, bands at 26 k-points) to 1.9 min (48 atoms, 16 k-points, bands at 14 k-points) on 16 vCPUs (AMD EPYC), summing to 5.5 min.", "r²SCAN+rVV10 single point with band energies, 2 runs (8 atoms, bands at 1 k-point): 13 s (72 k-points) and 14 s (108 k-points) on 4 vCPUs (AMD EPYC).", "HSE06 single point (8 atoms, 72 k-points): 15 s on 16 vCPUs (AMD EPYC).", "HSE06 single point, 4 runs (cell with vacuum): from 4.5 min (16 atoms, 12 k-points) to 41 min (32 atoms, 4 k-points) on 16 vCPUs (AMD EPYC), summing to 57 min.", "Together these used 22 vCPU-hours and 10 s of an H100.", "These runs were for 4 cuts of its faces together."]}}